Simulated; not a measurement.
{"formula": "CaTiO3", "space_group": "Pm-3m", "property": "Bader charges", "method": {"name": "r²SCAN, with Bader's analysis of the density", "program": "our DFT code", "known_error": "In our tests on over 100 crystals, our DFT code's and VASP's mean charges of an element differed by 0.01 e in the median, and by about 0.3 e at most, in perchlorates, where our DFT code's match a calculation with all the electrons."}, "notes": ["A Bader charge is not an oxidation state: in a salt it's usually smaller, and in an alloy it also counts how the atoms share the space.", "Our own script averages the atoms' charges, and gives any maximum of the density on a bond between two like atoms of a non-metal or metalloid to those atoms.", "The remaining notes are on the crystal's structure and ground state.", "The gap in r²SCAN is typically 20 to 30% too narrow, by our tests."], "values": {"mean_charges_e": {"Ca": 1.65, "Ti": 2.35, "O": -1.33}, "mean_basin_volumes_Å3": {"Ca": 12.2, "Ti": 6.4, "O": 12.8}}, "structure": {"cell": {"a": 3.852}, "sites": [["Ca", "1a", 0, 0, 0], ["Ti", "1b", 0.5, 0.5, 0.5], ["O", "3c", 0, 0.5, 0.5]], "relaxed_in": "r²SCAN", "starting_structure": "a calculated one from the Materials Project"}, "ground_state": {"method": "r²SCAN", "program": "our DFT code", "energy_above_hull_meV_per_atom": 66, "magnetic_order": "none"}, "notes_on_the_results": {"notes": ["The remaining notes are on the crystal's structure and ground state.", "The crystal lies 66 meV per atom above another structure of this formula, a measured one (COD 1567488) in space group Pnma."]}, "run_times": {"this_property": ["Our DFT code, r²SCAN single point with Bader charges (5 atoms, 686 k-points): 5 s on 4 vCPUs (AMD EPYC)."]}}